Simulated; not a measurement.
{"formula": "FePd5Pt6", "space_group": "Immm", "property": "magnetocrystalline anisotropy and orbital moments", "method": {"name": "r²SCAN with spin–orbit coupling, in the projected form, by second variation, summed by tetrahedra", "program": "dft", "known_error": "On 20 ferromagnetic metals in our tests, given their measured structures and orders, it had the measured easy direction for 16 and the anisotropy constant within a factor of two for 10, but another order can reverse its sign. r²SCAN has no unique form for spins that can tilt. On 60 random magnets with small cells, in the DFT code but with smearing, older PAW data and coarser k-meshes, the spin–orbit part in its multicollinear form, which we trust less, differed from the projected form's by a median of 21%, and had the other sign for 6. In the projected form, second variation came within 10% of self-consistent runs for 56 of the 58 of those that had both."}, "notes": ["The anisotropy field is 2K/M, the magnetic hardness is √(K/μ₀M²), and the bound on the energy product is for a coercivity as large as that field.", "With so heavy an element, second variation can be a third off a self-consistent result.", "The anisotropy is for 0 K, and includes the dipolar energy. We haven't tested the orbital moments against measurements.", "An element's sites are numbered as they come in the structure.", "The remaining notes are on the crystal's structure and ground state.", "r²SCAN puts the magnetic metals Cr, Fe and Co too low in energy beside many of their compounds, so one that has been made can seem unstable, most of all where that element is among its competing phases.", "r²SCAN can give a metal moments that are too large, or that the real one lacks, and can choose the wrong order."], "values": {"anisotropy_constant_MJ_per_m3": 2.89, "anisotropy_energy_meV_per_magnetic_atom": 3.2, "easy_axis": "b", "hard_axis": "c", "direction_is_clear_of_the_k_point_error": true, "anisotropy_field_T": 16, "magnetic_hardness_parameter": 4.17, "bound_on_the_energy_product_kJ_per_m3": 41, "spin_magnetisation_T": 0.46, "orbital_moments_μB": {"spins along b": {"Fe": 0.081, "Pd1": 0.026, "Pd2": 0.008, "Pd3": 0.0, "Pt1": 0.088, "Pt2": 0.084}, "spins along a": {"Fe": 0.09, "Pd1": -0.019, "Pd2": -0.007, "Pd3": -0.015, "Pt1": 0.139, "Pt2": 0.112}}}, "structure": {"cell": {"a": 3.885, "b": 7.864, "c": 11.715}, "sites": [["Fe", "2a", 0, 0, 0], ["Pd", "2d", 0.5, 0, 0.5], ["Pd", "4i", 0, 0, 0.3365], ["Pd", "4j", 0.5, 0, 0.165], ["Pt", "4h", 0, 0.2595, 0.5], ["Pt", "8l", 0, 0.2454, 0.1651]], "relaxed_in": "r²SCAN", "starting_structure": "a calculated one from the Alexandria database"}, "ground_state": {"method": "r²SCAN", "program": "dft", "energy_above_hull_meV_per_atom": 7, "magnetic_order": "ferromagnetic"}, "notes_on_the_results": {"notes": ["Spin–orbit coupling is added to the collinear state by second variation. In r²SCAN the spin moments within atomic spheres are Fe 3.57, Pd1 0.23, Pd2 0.32, Pd3 0.34, Pt1 0.38, Pt2 0.34 μB. The magnetic atoms are taken to be those of Fe.", "The easiest direction is b. Spins along a cost 3.23 meV per magnetic atom more, and along c, the hardest, 4.15. The barrier between the first two is K = 2.89 MJ/m³, to within about 0.18 from the k-points and how they are summed.", "In meV per magnetic atom, the energy along a less that along b is made of +3.32 from spin–orbit coupling in second variation with smearing, −0.06 from removing the smearing and −0.03 from the dipolar fields between the atoms (without a sample's shape). Half the change in each element's spin–orbit energy is Fe −0.69, Pd −0.31, Pt +1.88. That splits what two elements cause together equally between them, and would add up to the first part if second order were exact. Here the shares add up to +0.89, which is far from it, so they are at best a rough guide to which element causes the anisotropy.", "Orbital moments are means over a site's atoms, projected on orthogonalised (Löwdin) atomic orbitals, in second variation, and positive where parallel to the atom's spin.", "The dipolar part is summed over the spin density of the run without spin–orbit coupling. It leaves out each atom's field on itself, taking an atom to be all the points that lie nearest to it.", "In its projected form, r²SCAN sees the spin density only along the direction that is being tested, so a tilt of the spins away from that direction has no exchange field.", "By the DFT code's own check, second variation's spin–orbit part may be off even in sign, through terms of higher order in the coupling or too coarse a k-mesh.", "The finest k-mesh has 3,000 points. The directions' energies are summed on it by tetrahedra, which have no smearing but converge more slowly with the k-mesh. The density, the spin and orbital moments and the elements' shares have a Gaussian smearing of 0.1 eV. The PAW data and the cutoff, of 627 eV, are the defaults of the DFT code."]}, "run_times": {"this_property": ["r²SCAN single point (12 atoms, 375 k-points, spin-polarised): 45 s on 8 vCPUs (Intel Xeon).", "NumPy and SciPy, dipolar sum over the spin density: 7 s on 8 vCPUs (Intel Xeon).", "r²SCAN single point with force-theorem magnetic anisotropy, continued from the converged state (12 atoms, 375 k-points, 3,000-point k-mesh for the non-self-consistent bands, spin-polarised): 6.4 min on 8 vCPUs (Intel Xeon).", "Together these used 58 vCPU-minutes."]}}